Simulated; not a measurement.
{"conductor": "Mo (bcc)", "grain_boundary": "asymmetric 35.4° boundary (1 -4 1)/(-11 -4 5) (Σ27)", "guest": "O", "series": ["One O atom in each repeat of the asymmetric 35.4° boundary (1 -4 1)/(-11 -4 5) (Σ27) of Mo (bcc)"], "method_of_the_energies": "Plane-wave PAW DFT in our DFT code, at 0 K, without vibrations or spin–orbit coupling. The periodic cell has 250 atoms, and two boundaries about 16 Å apart, which an inversion makes alike. r²SCAN relaxed its atoms (to 0.015 eV/Å, on a coarser mesh, and without the program's test for saddles) and its third vector. The energies are single points on a mesh of 16 k-points in the whole zone, in a single layer along the normal, with a Gaussian smearing of 0.15 eV extrapolated to none, and with the search for lower electronic states on. Those in PBEsol and RPBE are on r²SCAN's structures, scaled evenly to each method's own bulk volume. The plane waves fade out smoothly around 540 eV in r²SCAN, 510 eV in PBEsol and 510 eV in RPBE. The segregation energy is the cost of moving the guest to the boundary from the perfect crystal, so a negative one favours the boundary. In the perfect crystal the guest has the lowest of 3 forms that r²SCAN relaxed, in holes that a learned potential proposed or in an atom's place. That cell is fixed, and has 144 sites and 64 k-points. Any of the host's atoms that are gained or lost count at the bulk's energy. The clean boundary has the same cutoffs and k-points.", "method_of_the_resistance": "Landauer transmission at zero bias between two semi-infinite perfect crystals, from plane-wave PAW DFT in our DFT code, in r²SCAN, PBEsol and LAK (the meta-GGA of Lebeda, Aschebrock and Kümmel), all on one structure. The junction's potential comes from a slab of 367 atoms, with about 15 Å or more of each crystal, k-points that span 38 Å or more, a Gaussian smearing of 0.1 eV and no search for lower electronic states. Each crystal's potential comes from a bulk run of its own. The plane waves fade out smoothly around 540 eV in r²SCAN, 510 eV in PBEsol and 570 eV in LAK. The conductance per area, G, is averaged over the electrons' energies at 300 K, with the atoms at rest, and is summed over 42 inequivalent k-points in r²SCAN, on a fixed mesh of 10×8. With G₁ and G₂ the perfect crystals' ballistic conductances, the specific resistance is 1/G − (1/G₁ + 1/G₂)/2, a formula that takes the arriving electrons' directions to be randomised. 1 fΩ m² is 10⁻¹⁵ Ω m². The junction is one boundary of the periodic cell, cut midway to the next on each side, and not relaxed again. The program's second, refined self-consistent run was left out.", "structure_found_by": "The clean boundary is the lowest that r²SCAN relaxed after a search on learned potentials. The learned potential PET-MAD relaxed one O atom in each of 211 of the boundary's holes, which gave 87 unlike sites that lie within 4 Å of its plane and beside a disturbed atom. This series takes that potential's three lowest, and others spread evenly over its ranks. This one was number 36 from the lowest, and r²SCAN relaxed it, with no annealing. The guests repeat with the cell.", "tests": "For three lone O and C atoms at such boundaries in Ru and Cu, finer meshes at the boundary changed the segregation energy by at most 0.025 eV (2.5%). A finer sum over k-points, with 15 Å of each crystal in place of 11, changed the added resistance by at most 3% of itself. Thicker grains weren't tested with a guest. Without one, grains about 1.7 times as thick changed the resistance by 7% in MoSi2, by 4% in Cu and by under 2% in seven other conductors. On 15 ordered grain boundaries in 11 conductors, 25 Å of each crystal in the slab changed the resistance by at most 0.5%. As a second code, SIESTA with TBtrans repeated 21 of our smaller general boundaries and faults in PBEsol, on the same structures and by the same formula. Of those, 9 had guests, and all were drawn at random. Our DFT code's whole resistance differed from SIESTA's by a median 0.9%, and by at most 19%.", "lab_check": "We found no usable measurement of what a known amount of an impurity adds to a boundary's resistance. On elemental metals' clean boundaries this method missed its lab check, as in earlier studies, since real polycrystals resisted up to several times as much. These energies haven't been compared with measurements.", "geometry": {"chosen": "At random, from the boundaries with unlike planes on the two sides that fit a small periodic cell, are turned by over 15° and lie over 10° from a symmetric one, leaving out those near Σ3 to Σ11. It stands for a general boundary, but isn't a draw from a real film's.", "lower grain": {"plane": "(1 -4 1)", "along_x": "[-1 -1 -3]"}, "upper grain": {"plane": "(-11 -4 5)", "along_x": "[-1 -1 -3]"}, "disorientation_deg": 35.4, "that_smallest_equivalent_rotation's_axis_from_the_boundary's_normal_deg": 18, "sigma": 27, "largest_strain_of_either_grain_in_the_plane_percent": 0.0, "r²SCAN_lattice_constants_A": [3.151, 3.151, 3.151]}, "guests_per_nm2": 0.79, "segregation_energy_eV": {"r²SCAN": -1.49, "PBEsol": -1.4, "RPBE": -1.47}, "resistance": {"r²SCAN": {"specific_resistance_fOhm_m2": 0.996, "conductance_per_fOhm_m2": 0.5507, "perfect_crystal's_ballistic_conductance_per_fOhm_m2": {"lower grain": 1.23, "upper grain": 1.21}, "percent_of_channels_reflected": {"lower grain": 55.2, "upper grain": 54.5}, "percent_that_must_reflect_for_want_of_a_channel_at_the_same_wavevector_of_this_cell": {"lower grain": 3.0, "upper grain": 2.0}, "change_in_the_resistance_on_every_other_k_point_percent": -0.2}, "PBEsol": {"specific_resistance_fOhm_m2": 0.957, "conductance_per_fOhm_m2": 0.5712, "perfect_crystal's_ballistic_conductance_per_fOhm_m2": {"lower grain": 1.27, "upper grain": 1.25}, "percent_of_channels_reflected": {"lower grain": 55.0, "upper grain": 54.3}, "percent_that_must_reflect_for_want_of_a_channel_at_the_same_wavevector_of_this_cell": {"lower grain": 3.0, "upper grain": 2.0}, "change_in_the_resistance_on_every_other_k_point_percent": 0.7}, "LAK": {"specific_resistance_fOhm_m2": 1.05, "conductance_per_fOhm_m2": 0.5272, "perfect_crystal's_ballistic_conductance_per_fOhm_m2": {"lower grain": 1.19, "upper grain": 1.16}, "percent_of_channels_reflected": {"lower grain": 55.6, "upper grain": 54.7}, "percent_that_must_reflect_for_want_of_a_channel_at_the_same_wavevector_of_this_cell": {"lower grain": 4.0, "upper grain": 2.0}, "change_in_the_resistance_on_every_other_k_point_percent": -0.7}}, "its_range_across_methods_as_percent_of_their_mean": 8.9, "resistivity_that_one_such_boundary_across_a_line_every_10_nm_would_add_uOhm_cm": {"r²SCAN": 9.96, "PBEsol": 9.57, "LAK": 10.5}, "the_clean_boundary": {"r²SCAN_energy_J_m2": 2.17, "specific_resistance_fOhm_m2": {"r²SCAN": 0.944, "PBEsol": 0.908, "LAK": 0.996}}, "added_resistance": {"fOhm_m2": {"r²SCAN": 0.051, "PBEsol": 0.048, "LAK": 0.05}, "as_percent_of_the_clean": {"r²SCAN": 5.4, "PBEsol": 5.3, "LAK": 5.0}, "agreement": "Every method has the resistance rise.", "fOhm_m2_on_every_other_k_point": {"r²SCAN": 0.05, "PBEsol": 0.054, "LAK": 0.049}}, "the_boundary": {"about": "In r²SCAN, against the perfect crystal with as many atoms. An atom is disturbed if its dozen or so nearest neighbours lie, as a root mean square, over 0.27 Å from their places on either side. Those counts, the distances and the holes are of the host's atoms alone. A guest's neighbours reach to 1.25 times its shortest bond to another element, allowing for the atoms' sizes.", "guests": [{"height_over_the_boundary's_plane_A": -1.4, "neighbours_A": [["Mo", 1.92], ["Mo", 1.94], ["Mo", 2.08], ["Mo", 2.12]], "Voronoi_volume_A3": 13.0, "Bader_charge_e": -1.21}], "the_guest_in_the_bulk": {"sort": "an added atom", "neighbours_A": [["Mo", 1.94], ["Mo", 1.94], ["Mo", 2.12], ["Mo", 2.2], ["Mo", 2.28], ["Mo", 2.42]], "Voronoi_volume_A3": 9.8, "Bader_charge_e": -1.28}, "farthest_that_a_host_atom_moved_A": 0.54, "with_the_guests": {"repeat's_area_A2": 126.3, "excess_volume_A3_per_A2": 0.29, "disturbed_atoms_per_nm2": 30.9, "thickness_of_their_layer_A": 5.4, "change_in_pairs_within_3.8_A_per_nm2": {"Mo–Mo": -11.9}, "shortest_distances_A": {"Mo–Mo": {"here": 2.36, "in_the_bulk": 2.73}}, "roomiest_hole's_distance_to_its_atoms_A": {"here": 2.44, "in_the_bulk": 1.76}}, "clean": {"repeat's_area_A2": 126.3, "excess_volume_A3_per_A2": 0.23, "disturbed_atoms_per_nm2": 28.5, "thickness_of_their_layer_A": 4.8, "change_in_pairs_within_3.8_A_per_nm2": {"Mo–Mo": -9.5}, "shortest_distances_A": {"Mo–Mo": {"here": 2.41, "in_the_bulk": 2.73}}, "roomiest_hole's_distance_to_its_atoms_A": {"here": 2.3, "in_the_bulk": 1.76}}}, "structure": {"repeat_in_the_plane_A": [[10.4499, 0.0, 0.0], [0.475, 12.0915, 0.0]], "lower_crystal": {"fills_the_heights_below_A": 0.0, "vectors_A": [[-1.9, -4.0305, 0.0], [5.225, 0.0, 0.0], [-2.85, -1.1196, 0.7426]], "atoms_A": [["Mo", 2.612, 8.621, -0.371]]}, "atoms_between_A": [["Mo", 8.326, 3.477, 0.318], ["Mo", 3.104, 3.476, 0.324], ["Mo", 6.886, 11.533, 0.381], ["Mo", 1.663, 11.53, 0.382], ["Mo", 4.979, 7.496, 0.403], ["Mo", 10.2, 7.498, 0.406], ["Mo", 0.262, 2.348, 1.071], ["Mo", 5.474, 2.355, 1.084], ["Mo", 2.123, 6.388, 1.125], ["Mo", 7.358, 6.386, 1.147], ["Mo", 4.035, 10.403, 1.165], ["Mo", 9.258, 10.397, 1.165], ["Mo", 7.845, 1.217, 1.81], ["Mo", 2.62, 1.23, 1.82], ["Mo", 9.726, 5.286, 1.833], ["Mo", 4.504, 5.274, 1.833], ["Mo", 6.389, 9.288, 1.911], ["Mo", 1.164, 9.285, 1.911], ["Mo", 1.663, 4.158, 2.529], ["Mo", 6.886, 4.149, 2.529], ["Mo", 10.222, 0.102, 2.595], ["Mo", 4.983, 0.111, 2.595], ["Mo", 3.517, 8.178, 2.648], ["Mo", 8.753, 8.174, 2.669], ["Mo", 9.311, 3.023, 3.228], ["Mo", 4.05, 3.046, 3.273], ["Mo", 7.826, 11.068, 3.361], ["Mo", 5.864, 7.095, 3.365], ["Mo", 2.603, 11.078, 3.367], ["Mo", 0.647, 7.052, 3.383], ["Mo", 6.48, 1.894, 4.015], ["Mo", 1.264, 1.91, 4.028], ["Mo", 3.026, 5.97, 4.067], ["Mo", 8.248, 5.986, 4.13], ["Mo", 4.969, 9.96, 4.162], ["Mo", 10.209, 9.925, 4.173], ["Mo", 8.839, 0.741, 4.761], ["Mo", 0.179, 4.834, 4.775], ["Mo", 5.407, 4.862, 4.776], ["Mo", 3.595, 0.829, 4.777], ["Mo", 2.032, 8.798, 4.936], ["Mo", 7.269, 8.809, 4.959], ["Mo", 8.013, 3.573, 5.311], ["Mo", 2.686, 3.891, 5.421], ["Mo", 6.464, 11.789, 5.535], ["Mo", 1.243, 11.783, 5.541], ["Mo", 4.285, 7.703, 5.699], ["Mo", 9.672, 7.665, 5.72], ["O", 7.169, 5.253, 5.804], ["Mo", 5.191, 2.575, 6.119], ["Mo", 10.471, 2.557, 6.139], ["Mo", 3.478, 10.52, 6.272], ["Mo", 8.702, 10.526, 6.282], ["Mo", 1.381, 6.339, 6.407], ["Mo", 6.358, 6.79, 6.623], ["Mo", 2.649, 2.235, 7.167], ["Mo", 7.875, 2.172, 7.208], ["Mo", 0.863, 9.813, 7.401], ["Mo", 6.115, 9.847, 7.42], ["Mo", 4.364, 0.212, 7.561], ["Mo", 9.597, 0.192, 7.572], ["Mo", 3.96, 5.197, 7.734], ["Mo", 9.354, 5.201, 7.814], ["Mo", 2.69, 7.848, 7.848], ["Mo", 8.082, 7.86, 7.868], ["Mo", 5.278, 3.002, 8.523], ["Mo", 10.512, 2.983, 8.544], ["Mo", 1.475, 0.513, 8.608], ["Mo", 6.697, 0.519, 8.626], ["Mo", 4.994, 8.045, 8.941], ["Mo", 3.424, 10.414, 8.947], ["Mo", 8.655, 10.408, 8.973], ["Mo", 10.272, 8.037, 8.998], ["Mo", 1.129, 5.737, 9.186], ["Mo", 6.351, 5.758, 9.234], ["Mo", 7.701, 3.478, 9.568], ["Mo", 2.482, 3.462, 9.569], ["Mo", 3.868, 1.149, 9.923], ["Mo", 9.094, 1.151, 9.932], ["Mo", 5.809, 10.885, 10.097], ["Mo", 0.59, 10.889, 10.101], ["Mo", 7.258, 8.597, 10.308], ["Mo", 2.043, 8.594, 10.316], ["Mo", 3.488, 6.295, 10.462], ["Mo", 8.715, 6.295, 10.464], ["Mo", 4.853, 4.024, 10.811], ["Mo", 10.079, 4.016, 10.826], ["Mo", 6.272, 1.653, 11.101], ["Mo", 1.05, 1.645, 11.108], ["Mo", 2.953, 11.431, 11.35], ["Mo", 8.175, 11.431, 11.358], ["Mo", 4.414, 9.107, 11.548], ["Mo", 9.634, 9.107, 11.561], ["Mo", 5.835, 6.817, 11.738], ["Mo", 0.619, 6.811, 11.758], ["Mo", 2.013, 4.517, 12.016], ["Mo", 7.238, 4.513, 12.022], ["Mo", 3.428, 2.206, 12.309], ["Mo", 8.654, 2.206, 12.313], ["Mo", 5.331, 11.953, 12.571], ["Mo", 10.559, 11.951, 12.576], ["Mo", 1.551, 9.636, 12.799], ["Mo", 6.771, 9.636, 12.801], ["Mo", 8.207, 7.327, 13.006], ["Mo", 2.982, 7.327, 13.007], ["Mo", 4.394, 5.045, 13.263], ["Mo", 9.62, 5.048, 13.264], ["Mo", 5.807, 2.725, 13.531], ["Mo", 0.582, 2.722, 13.536], ["Mo", 7.237, 0.394, 13.8], ["Mo", 2.014, 0.393, 13.802], ["Mo", 3.922, 10.158, 14.038], ["Mo", 9.148, 10.158, 14.043], ["Mo", 5.352, 7.855, 14.27], ["Mo", 10.574, 7.858, 14.272], ["Mo", 6.767, 5.562, 14.496], ["Mo", 1.544, 5.56, 14.501], ["Mo", 2.96, 3.25, 14.757], ["Mo", 8.184, 3.249, 14.759], ["Mo", 4.39, 0.919, 15.021], ["Mo", 9.616, 0.919, 15.023], ["Mo", 6.301, 10.688, 15.275], ["Mo", 1.078, 10.687, 15.279], ["Mo", 7.72, 8.379, 15.52], ["Mo", 2.497, 8.378, 15.52]], "upper_crystal": {"fills_the_heights_above_A": 15.636, "vectors_A": [[-5.225, 0.0, 0.0], [-0.475, -12.0915, 0.0], [1.425, -2.3138, 0.2475]], "atoms_A": [["Mo", 7.719, 8.385, 15.513]]}}, "run_times": ["relaxations of the guest in the boundary's holes, on the learned potential PET-MAD (250 atoms): 945 s on 32 vCPUs (AMD EPYC).", "r²SCAN relaxation of the boundary with its guest, in our DFT code (250 atoms): 21 s on one H200.", "r²SCAN single points of the grains' perfect crystals, in our DFT code, 2 runs (1 atoms): 8 to 16 s each on one H200.", "r²SCAN relaxation of the clean boundary, in our DFT code (248 atoms): 13 s on one H200.", "relaxations of the guest in the perfect crystal's holes, on the learned potential PET-MAD (145 atoms): 72 s on 32 vCPUs (AMD EPYC).", "r²SCAN relaxation of the guest in the perfect crystal, in our DFT code, 3 runs (144 to 145 atoms): 22 to 33 s each on one H200.", "r²SCAN single point of the perfect supercell, in our DFT code, 2 runs (144 atoms): 8 to 79 s each on one H200.", "r²SCAN single point of the guest in the perfect crystal, in our DFT code (145 atoms): 90 s on one H200.", "PBEsol relaxation of the bulk, in our DFT code (1 atoms): 7 s on 16 vCPUs (AMD EPYC).", "PBEsol single point of the guest in the perfect crystal, in our DFT code (145 atoms): 57 s on one H200.", "PBEsol single point of the perfect supercell, in our DFT code (144 atoms): 38 s on one H200.", "RPBE relaxation of the bulk, in our DFT code (1 atoms): 9 s on 16 vCPUs (AMD EPYC).", "RPBE single point of the guest in the perfect crystal, in our DFT code (145 atoms): 58 s on one H200.", "RPBE single point of the perfect supercell, in our DFT code (144 atoms): 38 s on one H200.", "r²SCAN single point of the bicrystal with its guests, in our DFT code (250 atoms): 540 s on one H200.", "PBEsol single point of the bicrystal with its guests, in our DFT code (250 atoms): 94 s on one H200.", "PBEsol single points of the grains' perfect crystals, in our DFT code (1 atoms): 12 s on one H200.", "RPBE single point of the bicrystal with its guests, in our DFT code (250 atoms): 94 s on one H200.", "RPBE single points of the grains' perfect crystals, in our DFT code (1 atoms): 26 s on one H200.", "r²SCAN single point of the bicrystal, in our DFT code (248 atoms): 186 s on one H200.", "PBEsol single point of the bicrystal, in our DFT code (248 atoms): 91 s on one H200.", "RPBE single point of the bicrystal, in our DFT code (248 atoms): 102 s on one H200.", "r²SCAN transmission in our DFT code (367 atoms): 656 s on one H100.", "PBEsol transmission in our DFT code, 2 runs (366 to 367 atoms): 313 to 330 s each on one H200.", "LAK transmission in our DFT code, 2 runs (366 to 367 atoms): 382 to 398 s each on one H200.", "r²SCAN transmission in our DFT code (366 atoms): 341 s on one H200.", "r²SCAN relaxation of the boundary with its guests taken out again, in our DFT code (248 atoms): 20 s on one H200."]}